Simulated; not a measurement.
{"formula": "HfNiAl", "space_group": "P-62m", "property": "orbital make-up of the electronic states", "method": {"name": "r²SCAN, with Löwdin's projections of the states", "program": "our DFT code", "known_error": "In our tests on 61 crystals, our DFT code and VASP agreed within 0.05 eV on a centre and 1 point on a share nine times in ten, but another choice of orbitals often changes a share by 10 to 60% of itself, and typically moves a centre by 0.1 eV, or by 0.3 for an early metal's d and 0.7 for a metal's p."}, "notes": ["Our DFT code projects the states on free atoms' orbitals, made orthogonal by Löwdin's method, and our own script averages over energy, so counts and shares are approximate.", "A shell's centre is the mean energy of the middle 80% of its filled states, over all its element's atoms, and its marks are the means around their 10% and 90% points. Its count includes its share of the bonds, so a formally empty shell has one too.", "Energies are from the Fermi level, and states are counted down to −12 eV, or −17 for Hf 5d and Al 3p. A shell may have gaps between its marks, so its centre is a mean and needn't be a level. Weight in a distant band can pull a mark far out, and the centre too.", "Densities of states are of both spins, and are converged to about 5%, except beside narrow peaks and in dips. Those at the Fermi level are averaged over about 0.1 eV, so beside a steep edge they take in its tail.", "The rest of the states lies in shells that aren't named, such as most elements' outer s, or in no orbital, as between the atoms. Most metals' empty p shells aren't projected on, so their neighbours' counts and shares take in part of that weight.", "These states are calculated without spin–orbit coupling, which would split Hf 5d."], "values": {"filled_shells": {"Hf 5d": {"electrons_per_atom": 3.1, "centre_eV": -2.58, "lower_mark_eV": -5.4, "upper_mark_eV": -0.5}, "Ni 3d": {"electrons_per_atom": 8.8, "centre_eV": -2.48, "lower_mark_eV": -3.5, "upper_mark_eV": -1.4}, "Al 3p": {"electrons_per_atom": 2.5, "centre_eV": -3.22, "lower_mark_eV": -6.7, "upper_mark_eV": -0.6}}, "states_at_the_fermi_level_per_eV_per_atom": 0.3, "mean_states_per_eV_per_atom_in_ranges_from_the_fermi_level": {"−1.5 to 0 eV": 0.64, "−0.3 to 0 eV": 0.43, "0 to 0.3 eV": 0.29, "0 to 1.5 eV": 0.55}, "shares_at_the_fermi_level_percent": {"Hf 5d": 46, "Ni 3d": 27, "Al 3p": 15, "the rest": 12}, "states_at_the_fermi_level_per_eV_per_atom_of_its_element": {"Hf 5d": 0.41, "Ni 3d": 0.24, "Al 3p": 0.14}}, "structure": {"cell": {"a": 6.851, "c": 3.416}, "sites": [["Hf", "3f", 0.4078, 0, 0], ["Ni", "1a", 0, 0, 0], ["Ni", "2d", "1/3", "2/3", 0.5], ["Al", "3g", 0.7498, 0, 0.5]], "relaxed_in": "r²SCAN", "starting_structure": "a calculated one from the Materials Project"}, "ground_state": {"method": "r²SCAN", "program": "our DFT code", "energy_above_hull_meV_per_atom": 0, "magnetic_order": "none"}, "notes_on_the_results": {"notes": ["Within 1.5 eV of the Fermi level the density of states, per eV and atom and averaged over about 0.1 eV, is highest (1.00) at +1.10 eV. It stays above half of that from +0.78 to +1.38 eV. Within 1.5 eV of the Fermi level it is lowest (0.28) at +0.10 eV."]}, "run_times": {"this_property": ["Our DFT code, r²SCAN single point with density of states (9 atoms, 360 k-points, 2,299-point k-mesh for the density of states): 88 s on 4 vCPUs (AMD EPYC)."]}}